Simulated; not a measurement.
{"formula": "HgCdTe2", "space_group": "Pmn2_1", "property": "point defect", "of": {"defect": "Cd vacancy"}, "method": {"name": "HSE06 supercell at one k-point, with the atoms held where r²SCAN+rVV10 left them after a search in PBEsol, and corrected for its size", "program": "VASP 6.6.1, with our DFT code for the band gap and the permittivities, and pydefect 0.10.1 for the correction"}, "notes": ["Only the nearest neighbours are listed, so longer bonds may be left out.", "The remaining notes are on the crystal's structure and ground state.", "The ground state's two gaps alone don't show whether spin–orbit coupling has inverted the bands.", "With spin–orbit coupling a gap in r²SCAN+rVV10 is usually too narrow, unless the bands are inverted, so it needn't be nearer the real one than the gap without."], "caution": "Some of these results are doubtful; see the notes after them.", "values": {"host_band_gap_eV": 0.72, "stable_charges": [2, 0, -2], "further_charges_may_be_stable": true, "transition_levels": [{"charges": "+2/0", "above_valence_band_eV": 0.1, "below_conduction_band_eV": 0.62}, {"charges": "0/-2", "above_valence_band_eV": 0.41, "below_conduction_band_eV": 0.31}]}, "structure": {"cell": {"a": 4.604, "b": 7.965, "c": 7.568}, "sites": [["Hg", "2a", 0, 0.0829, 0], ["Cd", "2a", 0, 0.4177, 0.4997], ["Te", "2a", 0, 0.0841, 0.3739], ["Te", "2a", 0, 0.4173, 0.8729]], "relaxed_in": "r²SCAN+rVV10", "starting_structure": "a calculated one from the Alexandria database"}, "ground_state": {"method": "r²SCAN+rVV10", "program": "our DFT code", "energy_above_hull_meV_per_atom": 9, "magnetic_order": "none"}, "notes_on_the_results": {"notes": ["Charges from +4 to −2 were calculated, in a supercell of 48 atoms whose images lie 11.0 Å apart. There, at one mean-value k-point, away from Γ, VASP relaxed 31 defect structures with PBEsol, and then, with r²SCAN+rVV10, the best at each charge that the defect held. A relaxation stops, often at its first step in the second functional, once it is predicted to gain under 4 meV more in the first or 8 meV in the second, and that gain is counted. One that runs out of steps may have up to 50 meV left. The size correction (after Kumagai and Oba) uses a static permittivity of 13.5 to 14.5 by axis, from our DFT code's perturbation theory with r²SCAN. That functional gives this crystal a direct gap of only 0.34 eV, so the permittivity is a rough one, from a coarse k-mesh that avoids the points of high symmetry.", "VASP then ran HSE06 on four of the defect's structures and on the perfect cell, with the atoms held. Those are the states that were stable in r²SCAN or might become so, and the hybrid hasn't tested any other charge. The valence-band top is the perfect cell's highest level, moved by r²SCAN's step from its k-point to the true top, and the gap of 0.7 eV is HSE06's by our DFT code. These values leave out spin–orbit coupling, which narrows the ground state's gap by 0.23 eV.", "As the Fermi level rises through the gap, the defect's charge goes from +2 to 0, then −2. (+2/0) lies 0.10 eV above the valence-band top and 0.62 eV below the conduction-band bottom. It takes more than one electron at once, and there the charge +1 lies at most 0.10 eV higher (which is what a free hole adds to the charge of 0), so the size of any negative U isn't known. (0/−2) lies 0.41 eV above the valence-band top and 0.31 eV below the conduction-band bottom. It takes more than one electron at once (negative U), and there the charge −1 lies 0.16 eV higher.", "Counting from the valence-band top, the study from r²SCAN+rVV10's energies, in the same gap, has (0/−2) at 0.29 eV.", "At a charge of −2, its 4 nearest Te (at first 2.82 Å away) move about 0.3 Å inwards. At a charge of 0, its 4 nearest Te (at first 2.82 Å away) move by 0.3 to 0.7 Å inwards, and two Te have formed a bond of 2.83 Å. At a charge of +2, one Te atom nearby moves 2.4 Å, and then has 2 Te at 2.79 Å.", "At a charge of 0 or above, the vacancy's holes can bond the anions around it in many ways. So further starting structures brought those anions together, or moved one towards the empty site. The most promising new structures, if any, were also relaxed in r²SCAN+rVV10, and count where it finds them clearly lower. A still lower one isn't ruled out. That near the valence-band top, and at so high a charge, (+2/0) may not lie in the gap at all, given the error of the correction for the cell's size.", "Another form of this crystal is 5 meV per atom lower, so this one may be unstable to a distortion that this supercell can't hold.", "The remaining notes are on the crystal's structure and ground state.", "In r²SCAN+rVV10, a gap as narrow as this crystal's is often half the real one, or less."], "on_the_method": {"known_error": "This sort of defect wasn't checked systematically, but donors' levels deeper than 0.1 eV were 0.3 eV from measured ones on average, and anion vacancies' 0.5 eV."}}, "run_times": {"this_property": ["Our DFT code, r²SCAN single point, 2 runs (8 atoms): 10 s (45 k-points) and 20 s (144 k-points) on 4 vCPUs.", "Our DFT code, r²SCAN single point with band energies (8 atoms, 90 k-points, bands at 111 k-points): 14 s on 16 vCPUs (AMD EPYC).", "Our DFT code, r²SCAN single point with band energies, 2 runs (8 atoms, 90 k-points, bands at 4 k-points): 15 to 18 s each on 4 vCPUs (AMD EPYC).", "Our DFT code, HSE06 single point (8 atoms, 54 k-points): 1.8 min on 16 vCPUs (AMD EPYC).", "Our DFT code, r²SCAN single point with band energies (8 atoms, 72 k-points, bands at 4 k-points): 15 s on 4 vCPUs (AMD EPYC).", "Our DFT code, r²SCAN DFPT permittivity and Born charges with their ground state (8 atoms, 45 k-points): 3.0 min on 16 vCPUs (AMD EPYC).", "Our DFT code, r²SCAN DFPT Γ-point phonons with their ground state (8 atoms, 45 k-points): 15 min on 16 vCPUs (AMD EPYC).", "pydefect, finite-size charge corrections, 31 runs: 2 to 3 s each on 4 vCPUs, summing to 80 s.", "Its runs, timed or not, include those on the perfect crystal, and the semilocal search for the defect's structures."]}}